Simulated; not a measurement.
{"title": "H* + H* → H₂(g), at the two atoms of one dimer (Ge–H and Ge–H) on Si(001)-2×1, with its top three layers of Ge", "sort": "recombinative desorption", "process": "epitaxy on Si from the vapour, or its doping, pretreatment or contamination", "equation": "H* + H* → H₂(g)", "surface": "Si(001)-2×1, with its top three layers of Ge: rows of dimers, eight to a cell. It is clean but for the reacting site. The site is the two atoms of one dimer (Ge and Ge), which each bear H. In the equation, * marks a group on the surface.", "series": [{"series": "recombinative desorption, as the top layers change (reaction: H* + H* → H₂(g); crystal: Si; face: (001)-2×1; cover of the other sites: none; site: the two atoms of one dimer)", "what_changes": "the top layers", "here": "with its top three layers of Ge, at the two atoms of one dimer (Ge–H and Ge–H)"}, {"series": "recombinative desorption, as the reaction changes (crystal: Si; face: (001)-2×1; cover of the other sites: none; site: the two atoms of one dimer; top layers: with its top three layers of Ge)", "what_changes": "the reaction", "here": "H* + H* → H₂(g), at the two atoms of one dimer (Ge–H and Ge–H)"}, {"series": "recombinative desorption, as the cover of the other sites changes (reaction: H* + H* → H₂(g); crystal: Si; face: (001)-2×1; top layers: with its top three layers of Ge; at the two atoms of one dimer (Ge–H and Ge–H))", "what_changes": "the cover of the other sites", "here": "none"}, {"series": "recombinative desorption, as the site changes (reaction: H* + H* → H₂(g); crystal: Si; face: (001)-2×1; cover of the other sites: none; top layers: with its top three layers of Ge)", "what_changes": "the site", "here": "at the two atoms of one dimer (Ge–H and Ge–H)"}], "method": {"slab": "The slab has 7 atomic layers, and was built at the bulk's r²SCAN+rVV10 lattice constants. Its lowest two layers are held, as is the underside's ending of H. The top's reconstruction and cover were chosen, and weren't tested against others. For this record DFT relaxed all but the 64 held atoms of the slab's 146 (Ge₄₈Si₆₄H₃₄), in a periodic cell of 15.37 by 15.37 Å at 90° (2.36 nm²) that is 25 Å high.", "dft": "Plane-wave PAW DFT in our DFT code, with a cutoff of 510 eV (around which the plane waves fade out), the single k-point (0.25, 0.25), Gaussian smearing of 0.02 eV and a dipole correction. Each gas is one molecule in a box, at the same cutoff. Structures were converged on r²SCAN+rVV10's own forces, to 0.03 eV/Å unless a doubt says otherwise, by our optimiser, in which a learned potential only chooses the next point. Each energy is then a single point with a search for lower electronic states, magnetic ones included. The values in HSE06-D3(BJ), rev-vdW-DF2 and RPBE are such single points on r²SCAN+rVV10's structures, and not those methods' own minima or saddles. RPBE has no dispersion term, so can put a state that dispersion binds, as it does a large adsorbed molecule, far too high.", "search": "Paths were searched with the potential PET-MAD (PET-MAD-S 1.6, learned from r²SCAN without spin), with D3(BJ) added. From 3 choices of reacting atoms it relaxed 189 poses with the bonds half made, tried to climb from 3 of them to saddles, and drove the bonds from 20 other starts, and found 22 paths, repeats included. 2 of the lowest paths were then tried in DFT. The record gives one that runs downhill from the gas if there is one, and otherwise the lowest, preferring those without side reactions. Each saddle has a negative curvature in DFT, and was followed down on both sides. A lower path, or another reaction altogether, may exist.", "zero_point_terms": "They are harmonic, from the vibrations of 8 atoms at and around the reacting bonds, with all the others held. Each is for r²SCAN+rVV10's own states, and needn't suit a method whose value is between others.", "warnings": "The optimiser's points go through the program's interface for dynamics, which can warn of a trajectory's energy whenever the search jumps to an unrelated structure. A real change of electronic state at a given structure shows against its single point, and is then listed as a doubt."}, "known_errors": ["This sort of step missed our check against measurements. Against 6 measured barriers to the desorption of H₂ from Si, Ge and diamond, and of HCl and HBr from Ge, with zero-point terms added and the lowest of our mechanisms for each, r²SCAN+rVV10 was off by 0.33 eV on average (15% of their mean size), and too high in 4. On the same structures the error was 0.34 eV (15%) in HSE06-D3(BJ), 0.43 eV (19%) in rev-vdW-DF2, 0.49 eV (21%) in RPBE. Of 8 differences over 0.3 eV between those cases, r²SCAN+rVV10 had the right sign in 8, and was off by 0.63 eV (39%) on average. Most of the references rest on desorption peaks with an assumed prefactor, and are uncertain by about 15%. The largest misses, on diamond, are each for one mechanism. ", "In 94 random steps of this kind, a second search with two to four times the tries found a path more than 0.1 eV lower, or one with no barrier, in 6, where barriers averaged 1.0 eV. Six slower ones hadn't ended, and neither search can find a mechanism that wasn't among its routes.", "On our structures, mostly of non-metals, VASP's single points repeated 133 of r²SCAN+rVV10's barriers to 0.008 eV on average (1% of their mean size), and 159 reaction energies to 0.012 eV (1%). A finer k-mesh moved such values by under 0.01 eV on average (under 1%), and by 0.17 eV at most.", "Energies are electronic ones, extrapolated to no smearing, with no zero-point, thermal or entropy terms and no spin–orbit coupling. They hold for this slab and coverage, and the slab's size wasn't varied for this case."], "doubts": ["Some of these results are doubtful; see the notes after them."], "reacting_bonds": {"site_and_mechanism": "the two groups join and leave", "bonds_to_form": ["H145–H146"], "bonds_to_break": ["Ge11–H145", "Ge12–H146"]}, "outcome": "One saddle was found on the path.", "values": [{"quantity": "barrier", "definition": "The energy of the saddle less that of the surface before the step. The path itself starts 0.77 eV above the latter, and no barrier between those two was calculated.", "eV": {"r²SCAN+rVV10": 1.98, "HSE06-D3(BJ)": 1.97, "rev-vdW-DF2": 1.7, "RPBE": 1.73}, "agreement": "The slab's 3 methods with dispersion span 0.28 eV, or 14% of r²SCAN+rVV10's value.", "zero_point_term_to_add_eV": {"r²SCAN+rVV10": -0.11}}, {"quantity": "reverse barrier", "definition": "The energy of the saddle less that of the path's end.", "eV": {"r²SCAN+rVV10": 0.85, "HSE06-D3(BJ)": 0.91, "rev-vdW-DF2": 0.98, "RPBE": 1.05}, "agreement": "The slab's 3 methods with dispersion span 0.13 eV, or 15% of r²SCAN+rVV10's value.", "zero_point_term_to_add_eV": {"r²SCAN+rVV10": -0.03}}, {"quantity": "reaction energy", "definition": "The energy of the products apart less that of the surface before the step. It's negative where the step releases energy. The surface after is the lowest of 3 relaxed forms.", "eV": {"r²SCAN+rVV10": 1.2, "HSE06-D3(BJ)": 1.17, "rev-vdW-DF2": 0.79, "RPBE": 0.64}, "agreement": "The slab's 3 methods with dispersion agree on the sign, and span 0.41 eV, or 34% of r²SCAN+rVV10's value. RPBE, without dispersion, has the same sign as r²SCAN+rVV10.", "zero_point_term_to_add_eV": {"r²SCAN+rVV10": -0.14}}, {"quantity": "reaction energy before anything leaves", "definition": "The energy of the path's end less that of the surface before the step.", "eV": {"r²SCAN+rVV10": 1.13, "HSE06-D3(BJ)": 1.06, "rev-vdW-DF2": 0.72, "RPBE": 0.68}, "agreement": "The slab's 3 methods with dispersion agree on the sign, and span 0.41 eV, or 36% of r²SCAN+rVV10's value. RPBE, without dispersion, has the same sign as r²SCAN+rVV10.", "zero_point_term_to_add_eV": {"r²SCAN+rVV10": -0.08}}, {"quantity": "desorption energy of what leaves", "definition": "The energy of the products apart less that of the path's end. It includes the surface's relaxation afterwards, and no barrier to it was searched for.", "eV": {"r²SCAN+rVV10": 0.07, "HSE06-D3(BJ)": 0.11, "rev-vdW-DF2": 0.07, "RPBE": -0.04}, "agreement": "The slab's 3 methods with dispersion agree on the sign, and span 0.04 eV. RPBE, without dispersion, has the opposite sign to r²SCAN+rVV10.", "zero_point_term_to_add_eV": {"r²SCAN+rVV10": -0.06}}], "rate_constants": {"about": "log₁₀ of rates in s⁻¹ over one saddle at one site, by harmonic transition-state theory. Each takes its method's energies, and r²SCAN+rVV10's quantum vibrations of the atoms that the zero-point terms cover, with those under 50 cm⁻¹ raised to that. The spread is that of the methods with dispersion. It isn't the whole error, since tunnelling, other paths, anharmonic motion and the other atoms' entropy are left out. None is given where a barrier is too low for the theory, or from a molecule that the method binds by under 3kT. They haven't been checked against measurements, and aren't rates of growth or etching.", "tables": [{"of": "From the surface before the step over the saddle.", "rates": [{"celsius": 400, "log10_per_second": {"r²SCAN+rVV10": -0.6, "HSE06-D3(BJ)": -0.6, "rev-vdW-DF2": 1.5, "RPBE": 1.2}, "spread_in_decades": 2.1}, {"celsius": 600, "log10_per_second": {"r²SCAN+rVV10": 2.7, "HSE06-D3(BJ)": 2.7, "rev-vdW-DF2": 4.3, "RPBE": 4.1}, "spread_in_decades": 1.6}, {"celsius": 800, "log10_per_second": {"r²SCAN+rVV10": 4.7, "HSE06-D3(BJ)": 4.8, "rev-vdW-DF2": 6.1, "RPBE": 5.9}, "spread_in_decades": 1.4}, {"celsius": 1000, "log10_per_second": {"r²SCAN+rVV10": 6.2, "HSE06-D3(BJ)": 6.2, "rev-vdW-DF2": 7.3, "RPBE": 7.1}, "spread_in_decades": 1.1}]}]}, "states": {"about": "All of these are r²SCAN+rVV10's, unless a key names another method. An atom's number is its place in the cell, and a bonded neighbour is any atom within about 1.3 times the sum of the covalent radii, which at a saddle can be a mere contact. Energies count from the surface before the step, with any arriving gas far away. An imaginary wavenumber is from DFT's curvature along a direction that the optimiser's model gave, so its size is a lower limit. Stiff vibrations are the harmonic ones above 1300 cm⁻¹, of the atoms around the reacting bonds alone. Bader's charges are left out where their basins were doubtful, and on a slab with covalent bonds between like atoms, where their signs can mislead. Löwdin's are on another scale, and are too positive by the electrons that their orbitals miss, as their mean shows. A slab's gap and edges are those of the whole thin slab at its k-points, surface states and underside included, so they aren't the material's own. Those points omit Γ, so they can overstate even the slab's gap, and serve only to compare states. Where a molecule has no bound empty level, its LUMO is a state of its box. The dipole is the whole cell's, and is positive where its positive end is on top.", "in_order": [{"state": "the surface before the step", "is": "a minimum", "energy_eV": 0.0, "lengths_Å": {"H145–H146": 3.63, "Ge11–H145": 1.53, "Ge12–H146": 1.54}, "stiff_vibrations_per_cm": [2054, 2068], "bonded_neighbours_Å": {"Ge11": "H145 1.53, Ge23 2.42, Ge27 2.42, Ge12 2.48", "Ge12": "H146 1.54, Ge24 2.42, Ge28 2.42, Ge11 2.48", "H145": "Ge11 1.53", "H146": "Ge12 1.54"}, "loewdin_charges_e": {"Ge11": 0.12, "Ge12": 0.09, "H145": -0.01, "H146": -0.01, "mean of all atoms": 0.04}, "gap_eV": {"r²SCAN+rVV10": 0.85, "HSE06-D3(BJ)": 1.24}, "band_edges_from_the_vacuum_eV": {"r²SCAN+rVV10": {"highest_filled": -5.0, "lowest_empty": -4.15}, "HSE06-D3(BJ)": {"highest_filled": -5.13, "lowest_empty": -3.89}}, "dipole_e_Å": -0.04}, {"state": "the path's start", "is": "a minimum", "energy_eV": 0.77, "lengths_Å": {"H145–H146": 2.39, "Ge11–H145": 1.77, "Ge12–H146": 1.54}, "other_bonds_since_the_reactants": "Ge12–H145 formed, and Ge11–Ge12 parted"}, {"state": "the saddle", "is": "a saddle", "energy_eV": 1.98, "lengths_Å": {"H145–H146": 1.11, "Ge11–H145": 2.02, "Ge12–H146": 1.69}, "angles_deg": {"Ge11–H145–H146": 161, "Ge12–H146–H145": 74}, "imaginary_wavenumber_per_cm": 1177, "stiff_vibrations_per_cm": [1386, 1640], "bonded_neighbours_Å": {"Ge11": "Ge27 2.48, Ge23 2.48, Ge12 2.73", "Ge12": "H146 1.69, H145 1.74, Ge24 2.41, Ge28 2.41, Ge11 2.73", "H145": "Ge12 1.74", "H146": "Ge12 1.69"}, "loewdin_charges_e": {"Ge11": -0.11, "Ge12": 0.13, "H145": 0.14, "H146": 0.04, "mean of all atoms": 0.04}, "gap_eV": {"r²SCAN+rVV10": 0.86, "HSE06-D3(BJ)": 1.25}, "dipole_e_Å": -0.03}, {"state": "the path's end", "is": "a minimum", "energy_eV": 1.13, "lengths_Å": {"H145–H146": 0.75, "Ge11–H145": 3.77, "Ge12–H146": 2.84}, "stiff_vibrations_per_cm": [4334], "bonded_neighbours_Å": {"Ge11": "Ge27 2.50, Ge23 2.50, Ge12 2.52", "Ge12": "Ge24 2.40, Ge28 2.40, Ge11 2.52", "H145": "H146 0.75", "H146": "H145 0.75"}, "loewdin_charges_e": {"Ge11": -0.09, "Ge12": 0.22, "H145": 0.05, "H146": 0.05, "mean of all atoms": 0.04}, "gap_eV": {"r²SCAN+rVV10": 0.84, "HSE06-D3(BJ)": 1.23}, "dipole_e_Å": -0.03}, {"state": "the surface after the step", "is": "a minimum", "bonded_neighbours_Å": {"Ge11": "Ge27 2.49, Ge23 2.50, Ge12 2.51", "Ge12": "Ge28 2.40, Ge24 2.40, Ge11 2.51"}, "loewdin_charges_e": {"Ge11": -0.09, "Ge12": 0.22, "mean of all atoms": 0.04}, "gap_eV": {"r²SCAN+rVV10": 0.83, "HSE06-D3(BJ)": 1.22}, "band_edges_from_the_vacuum_eV": {"r²SCAN+rVV10": {"highest_filled": -5.01, "lowest_empty": -4.18}, "HSE06-D3(BJ)": {"highest_filled": -5.13, "lowest_empty": -3.91}}, "dipole_e_Å": -0.07}, {"state": "the leaving gas", "is": "a molecule of H₂", "lengths_Å": {"H145–H146": 0.74}, "stiff_vibrations_per_cm": [4431], "bonded_neighbours_Å": {"H145": "H146 0.74", "H146": "H145 0.74"}, "loewdin_charges_e": {"H145": 0.04, "H146": 0.04, "mean of all atoms": 0.04}, "homo_lumo_gap_eV": {"r²SCAN+rVV10": 10.91, "HSE06-D3(BJ)": 11.49}}]}, "structures": {"about": "Positions in Å of the reacting groups and the atoms that hold them, with the vacuum along +z. The slab is periodic in its plane, so two bonded atoms may be printed a cell apart. The minima and saddles are r²SCAN+rVV10's.", "the path's start": "Ge11 7.91 7.68 15.64; Ge12 11.30 7.69 15.13; Ge23 7.76 5.89 13.93; Ge24 11.47 5.61 13.93; Ge27 7.76 9.48 13.93; Ge28 11.47 9.77 13.93; H145 9.69 7.69 15.62; H146 11.89 7.69 16.55", "the saddle": "Ge11 8.23 7.69 15.59; Ge12 10.85 7.69 14.85; Ge23 7.79 5.89 13.94; Ge24 11.45 5.55 13.91; Ge27 7.79 9.48 13.94; Ge28 11.45 9.83 13.92; H145 10.08 7.69 16.41; H146 11.18 7.69 16.51", "the path's end": "Ge11 8.19 7.69 15.65; Ge12 10.56 7.69 14.78; Ge23 7.75 5.91 13.95; Ge24 11.47 5.63 13.94; Ge27 7.75 9.46 13.95; Ge28 11.47 9.75 13.94; H145 11.52 7.68 17.41; H146 12.20 7.69 17.10"}, "notes_on_the_results": {"doubts": ["As relaxed, the path's start differs from the surface as it was built and described: it has lost 1 Ge–Ge bond.", "The path's start lies 0.77 eV above the surface before the step. No path up to it was converged, so a higher saddle may lie there.", "By the path's start, Ge11–Ge12 parted too. The equation doesn't show that, and the energies include it."]}, "run_times": ["relaxations with the learned potential PET-MAD and D3(BJ) (146 atoms): 62 s on 8 vCPUs (AMD EPYC).", "r²SCAN+rVV10 relaxation in our DFT code, with the learned potential PET-MAD choosing the steps, 6 runs (144 to 146 atoms): 64 to 166 s each on 16 vCPUs (AMD EPYC, Intel Xeon).", "r²SCAN+rVV10 single point in our DFT code, with a search for lower electronic states, 10 runs (144 to 146 atoms): 116 to 1,524 s each on 16 vCPUs (AMD EPYC, Intel Xeon).", "search for the step's paths with the learned potential PET-MAD and D3(BJ) (146 atoms): 2,072 s on 16 vCPUs (AMD EPYC).", "r²SCAN+rVV10 search for saddles and their ends in our DFT code, with the learned potential PET-MAD choosing the steps (146 atoms): 1,252 s on 16 vCPUs (Intel Xeon).", "r²SCAN+rVV10 relaxation of a molecule in our DFT code, with the learned potential PET-MAD choosing the steps (2 atoms): 21 s on 8 vCPUs (Intel Xeon).", "r²SCAN+rVV10 single point of a molecule in our DFT code, with a search for lower electronic states (2 atoms): 24 s on 8 vCPUs (Intel Xeon).", "rev-vdW-DF2 single point of a molecule in our DFT code, with a search for lower electronic states (2 atoms): 16 s on 8 vCPUs (Intel Xeon).", "RPBE single point of a molecule in our DFT code, with a search for lower electronic states (2 atoms): 8 s on 8 vCPUs (Intel Xeon).", "HSE06-D3(BJ) single point of a molecule in our DFT code, with a search for lower electronic states (2 atoms): 14 s on 8 vCPUs (Intel Xeon).", "rev-vdW-DF2 single point in our DFT code, with a search for lower electronic states (146 atoms): 203 s on 16 vCPUs (Intel Xeon).", "RPBE single point in our DFT code, with a search for lower electronic states (146 atoms): 297 s on 16 vCPUs (Intel Xeon).", "HSE06-D3(BJ) single point in our DFT code, with a search for lower electronic states (146 atoms): 3,055 s on 16 vCPUs (Intel Xeon).", "rev-vdW-DF2 single points on 3 structures in our DFT code, with a search for lower electronic states (146 atoms): 389 s on 16 vCPUs (Intel Xeon).", "RPBE single points on 3 structures in our DFT code, with a search for lower electronic states (146 atoms): 261 s on 16 vCPUs (AMD EPYC).", "HSE06-D3(BJ) single points on 3 structures in our DFT code, with a search for lower electronic states (146 atoms): 5,279 s on 16 vCPUs (Intel Xeon).", "r²SCAN+rVV10 force constants by finite differences in our DFT code, 4 runs (144 to 146 atoms): 509 to 1,492 s each on 16 vCPUs (AMD EPYC, Intel Xeon).", "r²SCAN+rVV10 force constants by finite differences in our DFT code (2 atoms): 36 s on 8 vCPUs (Intel Xeon)."]}